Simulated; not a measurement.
{"material": "amorphous Al₆₁Si₃₉ oxynitride with 22% N", "family": "silicate glasses and oxynitrides", "design": {"base": "Si", "second": "Al", "second_percent": 61, "third": null, "third_percent": 0, "fourth": null, "fourth_percent": 0, "nitrogen": 22}, "nominal_atomic_percent": {"Al": 24.14, "N": 13.29, "O": 47.13, "Si": 15.43}, "method": "One cell of this glass, which learned potentials quenched from the melt and DFT then relaxed. One cell's values scatter about the glass's. Springs kept the hot anions from pairing. So fast a quench leaves more disorder than a real glass has, and the composition may really crystallise or unmix. VASP then calculated the cells in r²SCAN+rVV10 at one k-point, without spin. A cell counts as relaxed if no force is over 0.15 eV/Å. A learned potential proposes how the ions follow a strain or a field, and directions in which it slides are pinned. That can leave one cell's modulus a fifth too high. The moduli are Voigt's averages, an upper bound. Neighbours are counted within 1.32 times the cation's usual distance to its three nearest anions, and their means are over the cations. The mean bond length averages each kind of bond's median. The formation energy is from the elements' crystals and molecules, whose runs had their own cutoff and k-meshes, with no correction. The electrons' responses are plain r²SCAN's. The spectrum is of independent electrons on a finer mesh, with the empty bands raised by HSE06's shift. Tauc's line is fitted where α is 30,000 to 200,000 per cm, and no gap is given where it ends well below the cells' lowest transitions. The index is at 633 nm, from ε∞ in a finite field, with that spectrum's dispersion.", "check_against_measurements": {"summary": "Against measurements on dense films and bulk glasses of oxides and oxynitrides, this method's mean error, and its root-mean-square error in a change, were: density 1% low and 5% (45 cases); Young's modulus 18% low and 21% (29 cases); index 1% high and 3% (34 cases); dielectric constant κ 3% low and 37% (76 cases); Tauc gap 13% low and 23% (31 cases, and 1 with no value). Over amorphous materials of all sorts, they were 1% high and 2% for 50 bond lengths, and 1% high and 13% for 53 coordination numbers. No formation energy or thermal conductivity was compared.", "properties": {"density": {"bar": "met", "least_change_taken_as_resolved": "12%"}, "Young's modulus": {"bar": "missed, with an error in a change of 21% (23% among films), against a bar of 11% and 64% for predicting no change", "least_change_taken_as_resolved": "26%"}, "refractive index": {"bar": "missed, with an error in a change of 4.1% among films, against a bar of 3.5% and 19% for predicting no change", "least_change_taken_as_resolved": "7%"}, "dielectric constant κ": {"bar": "missed, with an error in a change of 37% (45% among films), against a bar of 15% and 90% for predicting no change", "least_change_taken_as_resolved": "45%"}, "Tauc gap": {"bar": "missed, with an error in a change of 23%, against a bar of 9% and 39% for predicting no change", "least_change_taken_as_resolved": "26%"}, "mean bond length": {"bar": "missed, with an error in a change of 2.7% among films, against a bar of 2% and 22% for predicting no change", "least_change_taken_as_resolved": "4%"}, "mean coordination number": {"bar": "missed, with an error in a change of 13% (15% among films), against a bar of 10% and 69% for predicting no change", "least_change_taken_as_resolved": "17%"}}}, "atoms_in_the_cell": {"Al": 24, "N": 14, "O": 47, "Si": 16}, "density_g_per_cm3": 2.893, "youngs_modulus_gpa": 130.251, "mean_coordination": 4.325, "mean_bond_length_angstrom": 1.775, "formation_energy_ev_per_atom": -2.587, "static_dielectric_constant": 7.608, "refractive_index": 1.707, "tauc_gap_ev": 5.471, "bulk_modulus_gpa": 73.65, "shear_modulus_gpa": 54.035, "electronic_dielectric_constant": 2.863, "hse06_gap_between_levels_at_gamma_ev": 4.445, "failures": [], "structure_from_the_learned_potential": {"cubic_cell_side_angstrom": 10.566, "positions_angstrom": {"Al": [[0.472, 10.374, 9.774], [5.602, 0.994, 4.839], [8.927, 7.847, 5.738], [2.617, 9.763, 5.18], [9.178, 2.458, 2.756], [8.982, 4.425, 8.318], [0.663, 7.486, 4.542], [7.4, 6.221, 9.422], [5.584, 8.604, 5.331], [1.177, 1.909, 3.231], [10.416, 3.215, 5.737], [7.293, 8.982, 3.285], [7.343, 3.819, 4.113], [7.481, 1.594, 6.517], [4.301, 0.231, 7.397], [6.467, 8.284, 0.348], [6.532, 4.473, 6.994], [9.764, 6.672, 0.398], [2.533, 2.466, 9.395], [4.89, 4.792, 9.838], [0.865, 5.791, 7.048], [3.359, 6.913, 3.71], [7.591, 2.969, 0.062], [10.469, 4.03, 0.494]], "N": [[7.549, 7.589, 4.526], [1.262, 3.498, 4.448], [2.44, 5.251, 6.299], [9.215, 3.743, 4.27], [0.164, 3.265, 2.13], [6.78, 5.206, 2.924], [6.517, 1.69, 9.807], [2.324, 8.057, 4.66], [5.917, 7.274, 9.484], [3.824, 0.783, 9.293], [0.004, 9.995, 7.986], [7.584, 9.636, 10.42], [6.677, 4.686, 10.541], [0.155, 1.489, 6.201]], "O": [[4.96, 4.568, 7.882], [1.475, 3.804, 10.034], [7.79, 2.673, 1.79], [10.317, 4.34, 7.134], [5.074, 7.137, 4.321], [4.478, 9.199, 0.296], [8.371, 8.575, 7.204], [7.762, 3.182, 7.229], [3.43, 5.664, 10.13], [4.022, 3.575, 5.537], [5.676, 1.217, 6.638], [1.918, 9.572, 10.29], [9.953, 8.387, 0.482], [4.361, 1.614, 3.845], [0.295, 6.048, 3.511], [9.979, 1.12, 3.546], [9.084, 5.169, 1.341], [5.629, 7.738, 6.819], [8.56, 9.635, 2.375], [9.184, 6.03, 9.423], [6.566, 5.003, 5.325], [1.443, 0.282, 4.343], [0.754, 5.785, 0.56], [4.167, 3.141, 10.176], [2.4, 1.599, 2.046], [5.964, 8.576, 2.079], [4.882, 1.22, 1.281], [3.16, 5.204, 3.559], [2.851, 2.984, 7.794], [6.994, 2.184, 4.766], [3.762, 8.82, 8.413], [8.072, 0.578, 8.087], [7.628, 6.979, 0.837], [2.461, 0.187, 6.878], [9.904, 0.373, 0.399], [1.167, 1.362, 8.98], [7.579, 5.525, 7.822], [10.385, 6.844, 6.023], [10.14, 9.075, 4.864], [1.32, 6.2, 8.647], [3.738, 9.97, 2.763], [9.179, 3.398, 9.844], [6.355, 9.978, 4.385], [3.543, 7.432, 2.056], [5.898, 9.871, 8.39], [4.334, 9.867, 5.728], [8.687, 0.223, 5.836]], "Si": [[0.996, 0.737, 7.438], [7.439, 5.406, 1.398], [3.82, 1.028, 2.477], [6.505, 6.274, 4.216], [5.342, 8.25, 8.282], [3.383, 9.729, 9.746], [9.04, 10.018, 7.331], [4.915, 1.682, 10.302], [1.861, 5.464, 9.949], [7.026, 0.16, 9.298], [9.0, 9.663, 0.831], [3.556, 4.16, 7.01], [0.08, 4.442, 3.447], [4.318, 8.772, 1.872], [2.717, 4.368, 4.829], [10.334, 0.253, 4.915]]}}, "structure_relaxed_by_dft": {"cubic_cell_side_angstrom": 10.549, "positions_angstrom": {"Al": [[0.471, 10.33, 9.767], [5.583, 0.994, 4.834], [8.895, 7.817, 5.741], [2.604, 9.746, 5.189], [9.161, 2.452, 2.75], [8.963, 4.413, 8.291], [0.654, 7.483, 4.539], [7.4, 6.228, 9.398], [5.56, 8.597, 5.313], [1.173, 1.905, 3.213], [10.402, 3.21, 5.726], [7.287, 8.972, 3.283], [7.33, 3.815, 4.105], [7.476, 1.596, 6.503], [4.293, 0.236, 7.386], [6.439, 8.277, 0.339], [6.515, 4.472, 6.982], [9.748, 6.672, 0.389], [2.522, 2.465, 9.395], [4.887, 4.785, 9.829], [0.868, 5.795, 7.046], [3.345, 6.894, 3.704], [7.579, 2.959, 0.054], [10.443, 4.031, 0.487]], "N": [[7.539, 7.575, 4.515], [1.262, 3.487, 4.441], [2.44, 5.241, 6.289], [9.198, 3.739, 4.261], [0.166, 3.257, 2.119], [6.774, 5.204, 2.914], [6.502, 1.697, 9.772], [2.323, 8.038, 4.665], [5.899, 7.256, 9.463], [3.821, 0.777, 9.285], [0.009, 9.968, 7.978], [7.565, 9.627, 10.401], [6.668, 4.68, 10.517], [0.146, 1.487, 6.2]], "O": [[4.951, 4.564, 7.883], [1.468, 3.809, 10.022], [7.776, 2.666, 1.782], [10.307, 4.34, 7.117], [5.058, 7.132, 4.304], [4.492, 9.176, 0.298], [8.343, 8.557, 7.205], [7.75, 3.185, 7.219], [3.436, 5.663, 10.141], [4.027, 3.558, 5.54], [5.67, 1.219, 6.632], [1.925, 9.549, 10.297], [9.947, 8.391, 0.44], [4.335, 1.613, 3.845], [0.298, 6.041, 3.507], [9.963, 1.117, 3.537], [9.073, 5.169, 1.336], [5.613, 7.723, 6.793], [8.561, 9.599, 2.371], [9.185, 6.01, 9.397], [6.545, 4.998, 5.314], [1.442, 0.282, 4.342], [0.753, 5.791, 0.57], [4.156, 3.138, 10.169], [2.391, 1.583, 2.022], [5.962, 8.543, 2.083], [4.89, 1.217, 1.284], [3.175, 5.184, 3.556], [2.847, 2.977, 7.794], [6.979, 2.181, 4.754], [3.748, 8.797, 8.398], [8.063, 0.581, 8.07], [7.629, 6.974, 0.806], [2.453, 0.18, 6.876], [9.882, 0.389, 0.393], [1.174, 1.346, 8.985], [7.568, 5.527, 7.8], [10.361, 6.829, 6.016], [10.119, 9.054, 4.867], [1.335, 6.202, 8.641], [3.735, 9.949, 2.756], [9.162, 3.393, 9.817], [6.341, 9.967, 4.372], [3.528, 7.407, 2.047], [5.878, 9.855, 8.371], [4.324, 9.864, 5.714], [8.673, 0.22, 5.822]], "Si": [[0.989, 0.736, 7.438], [7.428, 5.402, 1.385], [3.813, 1.024, 2.469], [6.489, 6.268, 4.203], [5.328, 8.23, 8.259], [3.383, 9.706, 9.735], [9.029, 9.996, 7.323], [4.908, 1.68, 10.286], [1.867, 5.467, 9.95], [7.01, 0.165, 9.277], [8.983, 9.655, 0.823], [3.547, 4.152, 7.007], [0.08, 4.432, 3.435], [4.313, 8.744, 1.875], [2.72, 4.348, 4.824], [10.312, 0.249, 4.909]]}}, "run_times": ["melt and quench on the learned potential PET-MAD-S 1.6 (with VASP's single points, to correct its pressure), 6 runs (96 to 101 atoms): 5,021 to 6,808 s each on 4 vCPUs (AMD EPYC).", "r²SCAN+rVV10 relaxation in VASP, 6 runs (96 to 101 atoms): 183 to 346 s each on 16 vCPUs (AMD EPYC, Intel Xeon).", "r²SCAN response to a field in VASP, 4 runs (96 to 101 atoms): 416 to 897 s each on 16 vCPUs (AMD EPYC, Intel Xeon).", "r²SCAN+rVV10 force constants in VASP, 4 runs (96 to 101 atoms): 334 to 835 s each on 16 vCPUs (AMD EPYC, Intel Xeon).", "r²SCAN+rVV10 elastic constants in VASP, 6 runs (96 to 101 atoms): 566 to 791 s each on 16 vCPUs (AMD EPYC, Intel Xeon).", "HSE06 levels in VASP, 4 runs (96 to 101 atoms): 95 to 141 s each on 16 vCPUs (AMD EPYC).", "r²SCAN optical spectrum in VASP, 4 runs (96 to 101 atoms): 272 to 691 s each on 16 vCPUs (AMD EPYC, Intel Xeon)."]}